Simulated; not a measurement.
{"subject": "A step of wet etching: the Si–Br bond of Si(SiH₃)₃–Br, attacked in water by H₃O⁺ (hydrolysis), with 6 further water molecules", "context": "The cluster is a free molecule that stands for one site of silicon after a halogen's etch, with no lattice to hold it. The etchant is met in acid baths. Clusters and etchants are crossed systematically, so this needn't be a workable etch, and one step's rate isn't a film's etch rate.", "cluster_smiles": "[SiH3][Si:1]([SiH3])([SiH3])[Br:2]", "etchant_smiles": "[OH3+:3]", "numbered_atoms": "1 is the centre, 2 leaves it, and 3 or an atom like it attacks. Protons on N, O, S and halogens are free to move, so the names are of the starting forms.", "total_charge": 1, "method": {"search": "A learned potential (OrbMol-v2), with a correction for the solvent that we fitted to DFT, searched at random for the complexes, intermediates and saddles, with protons passing directly or by way of the other molecules. It kept only paths on which the named etchant breaks the named bond, though a water may bind the centre too, and which leave the cluster's other bonds whole. So an attack by another of the molecules, on another bond or on a capping group may be faster. Most of that search ran on a quicker network that we taught to copy the potential, which then refined the lowest. All structures are closed shells, so no path by way of radicals, or of the solid's own electrons and holes, was searched.", "structures_and_vibrations": "B3LYP-D4 in PySCF, in a C-PCM continuum of water with SMD's radii (but at least 2 Å for metals), then converged the lowest candidates, followed each saddle downhill to both its ends by relaxations in short steps, and gave the vibrations, by differences of its forces. Its basis is def2-SVP on H to F, and def2-TZVP on heavier atoms without the main groups' f functions, with diffuse functions on N, chalcogens and halogens. Every structure, vibration and energy here is from DFT or beyond. ", "energies": "Final energies are single points by PySCF, in the def2-TZVPD basis with density fitting, in SMD's continuum of water at 25 °C, with SMD18's radii for Br and I and at least 2 Å for each metal. Elements past Kr have def2's scalar-relativistic core potentials, and there is no other relativity, no spin–orbit coupling and no counterpoise correction. The second continuum is C-PCM, with 1.2 times the van der Waals radii (1.32 Å for H, and at least 2.4 Å for metals) and no surface tensions. The values in a vacuum are on the same structures. There most ions with two or more negative charges don't bind their last electrons, which only the basis holds in. CCSD(T) is a composite estimate of its basis limit in a vacuum, with ωB97M-V's solvation energy added: Hartree–Fock in quadruple zeta, MP2's correlation extrapolated from triple and quadruple zeta (both by PySCF), and Psi4's DLPNO-CCSD(T) less its local MP2 in triple zeta, with its normal cut-offs, but for a tight one on pairs and looser ones on triples. The bases are jun-cc-pV(n+d)Z for H, B to F and Al to Cl, cc-pwCVnZ for the d block, and aug-cc-pwCVnZ less its highest diffuse shell for the heavier p block, with core potentials from Cu on. The d block's outer cores and the heavier p block's d shells are correlated, and other cores are frozen. On 14 small reactions of ours, the local approximation was 0.014 eV (0.6% of their mean size) from canonical CCSD(T) on average, and at most 0.04 eV (3%), and bound every complex a little too weakly.", "charges_and_bond_orders": "Charges, Wiberg's bond orders (both in intrinsic atomic orbitals) and frontier levels are ωB97M-V's in SMD. Atoms are numbered by their lines in that point's own structure, and angles are in degrees.", "free_energies": "A free energy adds to each method's energy the zero-point and thermal terms of a rigid rotor and harmonic oscillator, with Grimme's free-rotor entropy for soft modes, at 1 mol/L. Each state is the lowest arrangement that was found for it, with no symmetry number or entropy of conformers, so values are for one bond. Changes of conformer and of hydrogen bonds, the moves of protons away from an intermediate's centre or within the reactants' and products' complexes, and a metal's uptake of water are all taken to be fast.", "barriers_and_rates": "The barrier is the largest rise in free energy along the path, from the separate reactants, their complex, or any intermediate that is reached before that rise's top. B3LYP-D4, with estimated thermal terms, judges which minima off the path are so reached. But where such a minimum seemed deep enough to raise the barrier, and its way in lay within about 30 kJ/mol of that top, ωB97M-V at 25 °C settles it for all methods. Every method's barrier is along the path that is lowest by ωB97M-V, which needn't be its own lowest. Rates are Eyring's, with no tunnelling or recrossing. The continuum is that of pure water at 25 °C at every temperature, which is a rough stand-in for a hot or concentrated bath, and its own entropy is counted in the energy. Bringing molecules together costs a gas's entropy here, so a barrier from the separate reactants probably grows too fast with temperature, by roughly 15 kJ/mol in 100 K, and these rates give no reliable activation energy."}, "known_errors": "These calculations missed their check against measurements, in every method. On 31 measured rates of molecules in water, ωB97M-V's barriers are 13 kJ/mol (17%) off on average, which is over a hundredfold in rate. It orders 49 of 53 clearly different pairs of molecules' rates rightly, but its differences are about as far off as the measured ones are large. Against 19 etch rates of Si, Ge and their compounds, each taken as one site's barrier, it's 27 kJ/mol (30%) off, and orders only 16 of 21 clear pairs rightly, so it doesn't predict selectivities. Its 22 activation energies are 30 kJ/mol (51%) too low on average. No molecule tested an oxidation, fluoride's attack on Si, or any bond of Si or Ge but Si–O, and nothing tested HfO₂, ZrO₂, a low-k film or any III–V compound but AlN. H₃O⁺ has to stay beside the bond, and one of its own few waters attacks, so its barrier is probably higher than in a bath. Water's own path also runs in such a bath, so a barrier above water's doesn't mean that this etchant slows the step. In our own tests, three new searches in place of the one, with an earlier and less thorough way of following them up, moved 102 barriers by 4 kJ/mol (6%) on average, 13 of them by over 10, and by at most 26. Converging and vibrating the structures again in a triple-zeta basis on every atom moved 21 smaller cases' barriers by 1.2 kJ/mol (1.4%) on average, and by at most 4. The forces leave out the grid's response. Adding it, on a finer grid, moved 34 structures' free energies by 0.3 kJ/mol on average (0.4% of a typical barrier), and by at most 3.", "separate_reactants": {"about": "The zero of every level is the cluster alone at 1 mol/L, and the etchant together with its waters at 1 mol/L, each in the continuum. The etchant's waters are arranged as in a further search, for forms with fewer hydrogen bonds, whose softer vibrations lower the free energy. ", "cluster": {"centre": "Si2", "centre's_charge": 0.14, "centre's_neighbours": [{"atoms": "Si2–Br5", "group": "Br, which leaves", "length_ang": 2.303, "bond_order": 0.86, "charge": -0.32, "hydrogen_bonds_accepted": 0}, {"atoms": "Si2–Si1", "group": "SiH₃", "length_ang": 2.346, "bond_order": 0.97, "charge": 0.42, "angle_from_the_leaving_atom": 106}, {"atoms": "Si2–Si3", "group": "SiH₃", "length_ang": 2.346, "bond_order": 0.97, "charge": 0.42, "angle_from_the_leaving_atom": 106}, {"atoms": "Si2–Si4", "group": "SiH₃", "length_ang": 2.346, "bond_order": 0.97, "charge": 0.42, "angle_from_the_leaving_atom": 106}], "highest_filled_eV": -9.547, "lowest_empty_eV": 0.407}, "etchant_with_its_waters": {"molecules": "H₃O⁺ + 6 H₂O", "highest_filled_eV": -11.662, "imaginary_modes_counted_as_real_per_cm": ["61i", "9i"]}}, "mechanism": "associative: the centre takes a new group, and the bond breaks afterwards", "lowest_path_found": [{"point": "the reactants' complex", "molecules": "Si₄H₉Br + H₃O⁺ + 6 H₂O", "energy_without_thermal_terms_by_ωB97M-V_kJ_per_mol": -44.4, "centre": "Si2", "centre's_charge": 0.16, "centre's_neighbours": [{"atoms": "Si2–Br5", "group": "Br, which leaves", "length_ang": 2.343, "bond_order": 0.8, "charge": -0.36, "hydrogen_bonds_accepted": 0}, {"atoms": "Si2–Si1", "group": "SiH₃", "length_ang": 2.346, "bond_order": 0.98, "charge": 0.43, "angle_from_the_leaving_atom": 101}, {"atoms": "Si2–Si3", "group": "SiH₃", "length_ang": 2.35, "bond_order": 0.97, "charge": 0.43, "angle_from_the_leaving_atom": 104}, {"atoms": "Si2–Si4", "group": "SiH₃", "length_ang": 2.346, "bond_order": 0.98, "charge": 0.42, "angle_from_the_leaving_atom": 100}]}, {"point": "saddle 1", "what": "Between the two ends of its descents, Si2–O9 forms, H25 moves from O9 to O7 and H26 moves from O7 to O8.", "unstable_mode_per_cm": "454i", "that_mode_mostly_changes": ["O9–H25", "O7–H25"], "free_energy_at_25_C_kJ_per_mol": {"ωB97M-V": 38.1, "PBE0-D3(BJ)": 38.1, "r²SCAN-D4": 35.6, "LC-ωPBE-D3(BJ)": 40.0, "ωB97M-V in C-PCM": 46.8}, "energy_without_thermal_terms_by_ωB97M-V_kJ_per_mol": -29.6, "centre": "Si2", "centre's_charge": 0.15, "centre's_neighbours": [{"atoms": "Si2–Br5", "group": "Br, which leaves", "length_ang": 2.335, "bond_order": 0.81, "charge": -0.35, "hydrogen_bonds_accepted": 0}, {"atoms": "Si2–Si1", "group": "SiH₃", "length_ang": 2.347, "bond_order": 0.98, "charge": 0.43, "angle_from_the_leaving_atom": 101}, {"atoms": "Si2–Si3", "group": "SiH₃", "length_ang": 2.348, "bond_order": 0.98, "charge": 0.43, "angle_from_the_leaving_atom": 101}, {"atoms": "Si2–Si4", "group": "SiH₃", "length_ang": 2.353, "bond_order": 0.97, "charge": 0.43, "angle_from_the_leaving_atom": 105}, {"atoms": "Si2–O9", "group": "OH₂", "length_ang": 2.958, "bond_order": 0.04, "charge": -0.65, "hydrogen_bonds_accepted": 1, "angle_from_the_leaving_atom": 177}], "other_changing_bonds": [{"atoms": "O7–H25", "length_ang": 1.178, "bond_order": 0.45}, {"atoms": "O7–H26", "length_ang": 1.03, "bond_order": 0.65}, {"atoms": "O8–H26", "length_ang": 1.543, "bond_order": 0.19}, {"atoms": "O9–H25", "length_ang": 1.24, "bond_order": 0.39}]}, {"point": "intermediate 1", "what": "an adduct", "molecules": "Si₄H₁₁OBr + H₃O⁺ + 5 H₂O", "free_energy_at_25_C_kJ_per_mol": {"ωB97M-V": 30.2, "PBE0-D3(BJ)": 34.4, "r²SCAN-D4": 34.3, "LC-ωPBE-D3(BJ)": 37.1, "ωB97M-V in C-PCM": 41.6}, "energy_without_thermal_terms_by_ωB97M-V_kJ_per_mol": -58.3, "centre": "Si2", "centre's_charge": 0.33, "centre's_neighbours": [{"atoms": "Si2–Br5", "group": "Br, which leaves", "length_ang": 2.855, "bond_order": 0.28, "charge": -0.68, "hydrogen_bonds_accepted": 0}, {"atoms": "Si2–Si1", "group": "SiH₃", "length_ang": 2.34, "bond_order": 0.98, "charge": 0.42, "angle_from_the_leaving_atom": 81}, {"atoms": "Si2–Si3", "group": "SiH₃", "length_ang": 2.339, "bond_order": 0.98, "charge": 0.42, "angle_from_the_leaving_atom": 81}, {"atoms": "Si2–Si4", "group": "SiH₃", "length_ang": 2.34, "bond_order": 0.98, "charge": 0.4, "angle_from_the_leaving_atom": 81}, {"atoms": "Si2–O9", "group": "OH₂", "length_ang": 1.851, "bond_order": 0.46, "charge": -0.72, "hydrogen_bonds_accepted": 0, "angle_from_the_leaving_atom": 178}]}, {"point": "saddle 2", "what": "Between the two ends of its descents, Si2–Br5 breaks and H30 moves from O9 to O10.", "unstable_mode_per_cm": "524i", "that_mode_mostly_changes": ["O9–H30", "O10–H30"], "free_energy_at_25_C_kJ_per_mol": {"ωB97M-V": 41.3, "PBE0-D3(BJ)": 42.0, "r²SCAN-D4": 38.9, "LC-ωPBE-D3(BJ)": 45.2, "ωB97M-V in C-PCM": 54.3}, "energy_without_thermal_terms_by_ωB97M-V_kJ_per_mol": -42.5, "centre": "Si2", "centre's_charge": 0.36, "centre's_neighbours": [{"atoms": "Si2–Br5", "group": "Br, which leaves", "length_ang": 2.953, "bond_order": 0.22, "charge": -0.71, "hydrogen_bonds_accepted": 0}, {"atoms": "Si2–Si1", "group": "SiH₃", "length_ang": 2.34, "bond_order": 0.98, "charge": 0.41, "angle_from_the_leaving_atom": 79}, {"atoms": "Si2–Si3", "group": "SiH₃", "length_ang": 2.341, "bond_order": 0.97, "charge": 0.4, "angle_from_the_leaving_atom": 79}, {"atoms": "Si2–Si4", "group": "SiH₃", "length_ang": 2.341, "bond_order": 0.98, "charge": 0.41, "angle_from_the_leaving_atom": 79}, {"atoms": "Si2–O9", "group": "OH", "length_ang": 1.8, "bond_order": 0.52, "charge": -0.77, "hydrogen_bonds_accepted": 2, "angle_from_the_leaving_atom": 178}], "other_changing_bonds": [{"atoms": "O9–H30", "length_ang": 1.233, "bond_order": 0.4}, {"atoms": "O10–H30", "length_ang": 1.185, "bond_order": 0.44}]}, {"point": "the products' complex", "molecules": "Si₄H₁₀O + Br⁻ + 2 H₃O⁺ + 4 H₂O", "energy_without_thermal_terms_by_ωB97M-V_kJ_per_mol": -60.1, "centre": "Si2", "centre's_charge": 0.47, "centre's_neighbours": [{"atoms": "Si2–Br5", "group": "Br, which leaves", "length_ang": 5.809, "bond_order": 0, "charge": -0.74, "hydrogen_bonds_accepted": 3}, {"atoms": "Si2–Si1", "group": "SiH₃", "length_ang": 2.353, "bond_order": 0.96, "charge": 0.38}, {"atoms": "Si2–Si3", "group": "SiH₃", "length_ang": 2.348, "bond_order": 0.98, "charge": 0.4}, {"atoms": "Si2–Si4", "group": "SiH₃", "length_ang": 2.353, "bond_order": 0.96, "charge": 0.38}, {"atoms": "Si2–O8", "group": "OH", "length_ang": 1.699, "bond_order": 0.7, "charge": -0.83, "hydrogen_bonds_accepted": 2}]}], "barrier": {"range_over_the_methods_kJ_per_mol": 15.4, "that_range_as_percent_of_ωB97M-V's_barrier": 37, "by_ωB97M-V_it_runs": "from the separate reactants to saddle 2", "its_parts_by_ωB97M-V_kJ_per_mol": {"energy_in_a_vacuum": 128.7, "the_continuum": -171.3, "zero_point_energy": 13.3, "thermal_enthalpy": -9.0, "minus_T_times_entropy": 79.5}, "the_same_rise_by_the_structures'_B3LYP-D4_kJ_per_mol": 46.2}, "rates": [{"celsius": 25, "barrier_by_ωB97M-V_kJ_per_mol": 41.3, "log10_of_the_rate_per_second_with_1_mol_per_L_of_etchant": {"ωB97M-V": 5.6, "PBE0-D3(BJ)": 5.4, "r²SCAN-D4": 6.0, "LC-ωPBE-D3(BJ)": 4.9, "ωB97M-V in C-PCM": 3.3}, "log10_of_the_dilute_rate_constant_from_the_separate_reactants_by_ωB97M-V_L_per_mol_s": 5.6}, {"celsius": 80, "barrier_by_ωB97M-V_kJ_per_mol": 55.3, "log10_of_the_rate_per_second_with_1_mol_per_L_of_etchant": {"ωB97M-V": 4.7, "PBE0-D3(BJ)": 4.6, "r²SCAN-D4": 5.0, "LC-ωPBE-D3(BJ)": 4.1, "ωB97M-V in C-PCM": 2.8}}, {"celsius": 160, "barrier_by_ωB97M-V_kJ_per_mol": 75.7, "log10_of_the_rate_per_second_with_1_mol_per_L_of_etchant": {"ωB97M-V": 3.8, "PBE0-D3(BJ)": 3.7, "r²SCAN-D4": 4.1, "LC-ωPBE-D3(BJ)": 3.4, "ωB97M-V in C-PCM": 2.3}}], "net_reaction": {"about": "That bond's reaction with the neutral reagent, between separate molecules in the continuum with no explicit water, each at 1 mol/L but for water, which is pure. Against eight measured equilibria, ωB97M-V's net reactions are 28 kJ/mol (109%) too favourable for the four in which HF replaces a borate's OH, and 6 (47%) off on average for the rest.", "smiles": "O + [SiH3][Si]([SiH3])([SiH3])Br >> Br + O[Si]([SiH3])([SiH3])[SiH3]", "free_energy_at_25_C_kJ_per_mol": {"ωB97M-V": 26.5, "PBE0-D3(BJ)": 33.8, "r²SCAN-D4": 24.9, "LC-ωPBE-D3(BJ)": 29.1, "CCSD(T)": 30.1, "ωB97M-V in C-PCM": 20.0}, "energy_without_thermal_terms_by_ωB97M-V_kJ_per_mol": 43.5}, "other_saddles_or_held_points": {"about": "These are the structures' own B3LYP-D4 energies, with no thermal terms, above the reactants' complex. None is on the paths above.", "list": [{"between": ["the reactants' complex", "the products' complex"], "is_a_saddle": true, "energy_kJ_per_mol": 14.6, "changing_bonds_ang": ["Si–Br 2.69", "Si–O 2.00", "O–H 1.09", "O–H 1.37"]}]}, "starts_in_the_search": 10672, "series": ["Si–Br, with H or SiH₃ on the centre, in which what changes is the number of SiH₃ groups on the centre", "Si(SiH₃)₃–Br with each etchant"], "structures_ang": {"the separate cluster": ["Si 1.921 -0.595 1.038", "Si -0.146 0.277 0.353", "Si -1.798 -1.371 0.111", "Si 0.032 1.670 -1.526", "Br -0.856 1.632 2.076", "H 1.742 -1.371 2.292", "H 2.877 0.517 1.278", "H 2.455 -1.486 -0.024", "H -1.923 -2.139 1.376", "H -3.098 -0.729 -0.208", "H -1.415 -2.291 -0.992", "H 0.496 0.867 -2.688", "H -1.294 2.265 -1.833", "H 1.008 2.754 -1.251"], "the reactants' complex": ["Si -0.043 3.488 0.013", "Si 0.064 1.977 -1.778", "Si 2.143 1.878 -2.870", "Si -1.007 -0.099 -1.569", "Br -1.350 3.034 -3.318", "O -1.717 0.902 1.705", "O 0.651 0.098 2.071", "O -1.648 -3.348 0.758", "O 2.030 0.730 0.001", "O -3.302 -1.268 1.589", "O 2.524 -1.874 -0.438", "O 0.770 -2.464 1.673", "H 0.598 4.754 -0.437", "H 0.657 3.007 1.227", "H -1.463 3.773 0.334", "H 2.030 2.482 -4.224", "H 2.581 0.467 -3.023", "H 3.173 2.629 -2.107", "H -2.450 0.116 -1.298", "H -0.875 -0.798 -2.876", "H -0.419 -0.950 -0.513", "H -2.337 0.122 1.679", "H -1.618 -3.432 -0.209", "H -0.328 0.430 1.940", "H 1.206 0.432 1.276", "H 0.655 -0.916 1.989", "H -2.032 1.473 2.423", "H -1.934 -4.220 1.076", "H 2.308 -0.192 -0.255", "H 2.846 1.212 0.206", "H -2.758 -2.021 1.260", "H -4.001 -1.155 0.928", "H 2.154 -2.201 -1.272", "H 1.913 -2.201 0.261", "H -0.096 -2.844 1.374", "H 1.076 -3.023 2.404"], "saddle 1": ["Si -1.305 3.449 -0.601", "Si -1.065 1.751 -2.205", "Si 1.117 1.339 -2.966", "Si -2.382 -0.162 -1.832", "Br -2.002 2.778 -4.082", "O 2.550 -1.022 1.968", "O -1.320 -0.083 2.132", "O 0.186 -1.904 3.131", "O 0.009 0.327 0.155", "O 2.076 1.695 1.174", "O 1.150 -2.024 -0.286", "O -0.292 -3.858 1.172", "H -2.750 3.780 -0.487", "H -0.574 4.656 -1.067", "H -0.792 3.051 0.732", "H 1.705 2.620 -3.437", "H 1.043 0.397 -4.114", "H 1.990 0.758 -1.918", "H -1.546 -1.385 -1.923", "H -3.007 -0.103 -0.485", "H -3.456 -0.238 -2.855", "H 2.271 -1.418 1.116", "H 1.065 -1.569 2.823", "H -2.186 -0.450 1.888", "H -0.709 0.135 1.148", "H -0.786 -0.831 2.595", "H 2.480 -0.059 1.807", "H 0.007 -2.672 2.545", "H 0.416 -0.558 -0.080", "H 0.767 0.889 0.474", "H 1.822 2.396 1.795", "H 2.689 2.115 0.550", "H 1.354 -2.304 -1.191", "H 0.623 -2.752 0.122", "H -1.223 -3.992 0.931", "H 0.073 -4.752 1.274"], "intermediate 1": ["Si -0.365 3.592 -1.178", "Si -0.350 1.319 -1.735", "Si 0.779 0.669 -3.678", "Si -2.198 0.043 -1.079", "Br -2.247 2.225 -3.668", "O 2.320 -0.978 2.213", "O -1.437 -0.125 2.978", "O 0.163 -2.189 2.702", "O 0.924 0.767 -0.511", "O 0.715 1.315 2.000", "O 1.831 -1.647 -0.469", "O -0.234 -3.295 0.358", "H -1.718 4.028 -0.754", "H 0.087 4.421 -2.323", "H 0.568 3.848 -0.041", "H 1.094 1.844 -4.527", "H -0.022 -0.306 -4.460", "H 2.070 0.009 -3.324", "H -3.334 0.904 -0.665", "H -2.641 -0.870 -2.163", "H -1.840 -0.809 0.094", "H 2.414 -1.199 1.260", "H 1.087 -1.713 2.545", "H -1.779 0.039 3.872", "H -2.217 -0.143 2.399", "H -0.513 -1.449 2.832", "H 1.987 -0.054 2.217", "H -0.059 -2.653 1.831", "H 1.274 -0.189 -0.546", "H 0.817 1.019 0.470", "H -0.111 0.941 2.390", "H 0.738 2.255 2.236", "H 2.321 -1.947 -1.250", "H 1.116 -2.307 -0.308", "H -1.100 -3.104 -0.040", "H -0.138 -4.261 0.324"], "saddle 2": ["Si -1.326 2.586 -1.657", "Si -0.744 0.352 -2.041", "Si 0.938 -0.045 -3.621", "Si -2.486 -1.210 -1.954", "Br -2.177 0.984 -4.545", "O 2.130 -0.883 3.651", "O -1.169 0.204 2.002", "O 0.106 -1.969 2.580", "O 0.093 0.003 -0.486", "O 1.911 1.326 0.401", "O 1.086 1.537 2.878", "O 0.721 -2.563 0.086", "H -0.816 3.008 -0.318", "H -2.799 2.770 -1.643", "H -0.723 3.494 -2.664", "H 1.284 1.181 -4.384", "H 0.569 -1.125 -4.570", "H 2.179 -0.486 -2.914", "H -3.814 -0.549 -1.897", "H -2.451 -2.148 -3.103", "H -2.348 -2.030 -0.711", "H 1.876 0.064 3.527", "H 2.194 -1.017 4.610", "H -0.495 -1.161 2.418", "H -2.134 0.287 2.055", "H -0.932 0.236 1.049", "H 0.956 -1.592 3.048", "H 0.377 -2.287 1.662", "H 0.350 -0.946 -0.333", "H 1.023 0.696 -0.068", "H 1.974 2.182 -0.055", "H 1.655 1.516 1.359", "H 0.152 1.255 2.743", "H 1.058 2.391 3.338", "H 0.150 -3.221 -0.343", "H 1.633 -2.841 -0.102"], "the products' complex": ["Si -3.745 -0.332 -0.885", "Si -1.904 -1.430 0.086", "Si -1.300 -3.343 -1.136", "Si -2.322 -1.960 2.339", "Br 0.384 3.531 -1.887", "O 3.103 0.020 -1.336", "O 2.024 1.598 1.704", "O -0.544 -0.415 0.008", "O 0.760 0.346 -2.121", "O -0.420 2.088 0.961", "O 1.983 -0.893 1.049", "O 3.184 2.631 -0.360", "H -4.936 -1.220 -0.841", "H -4.051 0.919 -0.141", "H -3.453 0.017 -2.300", "H -0.999 -2.985 -2.547", "H -0.097 -3.978 -0.536", "H -2.424 -4.315 -1.110", "H -3.498 -2.864 2.433", "H -1.142 -2.639 2.937", "H -2.602 -0.724 3.118", "H 3.347 0.929 -1.050", "H 2.930 -0.459 -0.495", "H 1.781 0.195 -1.837", "H 2.074 0.589 1.538", "H 2.552 2.042 0.950", "H -0.324 2.652 0.154", "H -0.609 0.487 0.428", "H 0.208 -0.007 -1.348", "H 0.611 1.338 -2.133", "H -1.091 2.513 1.520", "H 1.055 1.846 1.531", "H 1.053 -0.936 0.728", "H 2.090 -1.601 1.703", "H 3.875 3.307 -0.264", "H 2.446 3.055 -0.859"]}, "run_times": ["search by a learned potential (OrbMol-v2) plus a model of solvation (36 atoms): 915 s on 32 vCPUs (Intel Xeon).", "convergence of saddles, with the descents to their ends, by B3LYP-D4 in C-PCM water, in PySCF, 3 runs (36 atoms): 996 to 1,522 s each on 16 vCPUs (AMD EPYC, Intel Xeon).", "relaxation of the lowest candidates by B3LYP-D4 in C-PCM water, in PySCF, 3 runs (36 atoms): 721 to 919 s each on 16 vCPUs (AMD EPYC, Intel Xeon).", "vibrations by B3LYP-D4 in C-PCM water, in PySCF, 5 runs (36 atoms): 1,414 to 1,990 s each on 32 vCPUs (AMD EPYC, Intel Xeon).", "def2-TZVPD single points in PySCF, in four functionals in SMD water, and in ωB97M-V also in C-PCM and a vacuum, 6 runs (36 atoms): 1,056 to 1,503 s each on 8 vCPUs (AMD EPYC, Intel Xeon).", "search by a learned potential (OrbMol-v2) plus a model of solvation, 3 runs (14 to 22 atoms): 21 to 898 s each on 16 vCPUs (AMD EPYC).", "relaxation of the lowest candidates by B3LYP-D4 in C-PCM water, in PySCF (14 atoms): 30 s on 8 vCPUs (Intel Xeon).", "vibrations by B3LYP-D4 in C-PCM water, in PySCF, 3 runs (14 to 22 atoms): 125 to 265 s each on 16 vCPUs (AMD EPYC, Intel Xeon).", "relaxation of the lowest candidates by B3LYP-D4 in C-PCM water, in PySCF, 4 runs (2 to 22 atoms): 16 to 239 s each on 4 vCPUs (AMD EPYC).", "search by a learned potential (OrbMol-v2) plus a model of solvation, 2 runs (2 to 3 atoms): 10 to 18 s each on 4 vCPUs (AMD EPYC).", "vibrations by B3LYP-D4 in C-PCM water, in PySCF, 2 runs (2 to 3 atoms): 7 s each on 4 vCPUs (AMD EPYC).", "def2-TZVPD single points in PySCF, in four functionals in SMD water, and in ωB97M-V also in C-PCM and a vacuum, 5 runs (2 to 22 atoms): 16 to 389 s each on 4 vCPUs (AMD EPYC, Intel Xeon)."]}